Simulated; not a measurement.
{"formula": "LiMnAlF6", "space_group": "P-31c", "property": "effective masses", "method": {"name": "r²SCAN+U without spin–orbit coupling or phonons, as the bare bands' conductivity masses, averaged over each edge's carriers at 300 K", "program": "The DFT code and BoltzTraP2 26.3.1"}, "notes": ["A carrier's mass is the harmonic mean over directions.", "The distance to the next band is the least at one k-point, among the states within 0.1 eV of the edge.", "The moments are held in their order, which a real crystal may have lost at 300 K. Another order, even of nearly the same energy, can halve or double a heavy mass.", "Values are capped at 50 mₑ. A heavier mass is only rough, and the interpolation's noise can make it far too light.", "These masses can depend strongly on the U, and with the same U two codes differed by a quarter in one of our tests. Real carriers in such a crystal may hop as small polarons, which are left out.", "The remaining notes are on the crystal's structure and ground state.", "In our tests on five chlorides and bromides, the gap in r²SCAN with a U was up to 1.5 eV too narrow. We have tested no fluoride, whose gap may be several eV too narrow.", "r²SCAN+U can choose the wrong magnetic order, or give one to a crystal that really has none."], "caution": "Some of these results are doubtful; see the notes after them.", "structure": {"cell": {"a": 4.921, "c": 9.101}, "sites": [["Li", "2c", "1/3", "2/3", 0.25], ["Mn", "2b", 0, 0, 0], ["Al", "2d", "2/3", "1/3", 0.25], ["F", "12i", 0.0274, 0.366, 0.6379]], "relaxed_in": "r²SCAN+U (U = 1.7 eV on Mn)", "starting_structure": "a calculated one from the Alexandria database"}, "values": {"electron_mass_mₑ": 0.62, "electron_masses_by_direction_mₑ": {"in the ab plane": 0.6, "along c": 0.65}, "electron_density_of_states_mass_mₑ": 0.61, "effective_density_of_conduction_states_at_300_K_per_cm3": 1.2e+19, "conduction_bottom_at": "Γ", "distance_to_the_next_conduction_band_of_its_spin_eV": 0.51, "hole_mass_mₑ": "over 50", "hole_masses_by_direction_mₑ": {"in the ab plane": "over 50", "along c": "over 50"}, "hole_density_of_states_mass_mₑ": "over 50", "valence_top_at": "Γ", "distance_to_the_next_valence_band_of_its_spin_eV": 0.0}, "ground_state": {"method": "r²SCAN+U", "program": "dft", "energy_above_hull_meV_per_atom": 0, "magnetic_order": "antiferromagnetic", "kind_of_order_is_decided_in_this_method": false}, "notes_on_the_results": {"notes": ["Holes, whose edge lies at Γ: 240 mₑ in the ab plane and 630 along c, with a harmonic mean of 300. Their density-of-states mass, with all bands and valleys, is 71 mₑ. Two bands of one spin meet at the edge, to within 5 meV.", "The remaining notes are on the crystal's structure and ground state.", "The magnetic order is undecided, since the lowest states are too close to rank with confidence.", "The gap depends on the order: in r²SCAN+U and on the same k-points, another state, with a net moment of 5.0 μB per formula unit, has a gap that is 0.49 eV narrower."], "on_the_method": {"known_error": "We have no test on magnets or on bands as narrow as its holes', whose masses depend strongly on the functional and the U, and whose real carriers often hop as small polarons."}}, "run_times": {"this_property": ["r²SCAN+U single point with band energies, 6 runs (18 atoms, 256 k-points, spin-polarised): from 6 s (bands at 1 k-point) to 21 s (bands at 320 k-points) on 16 vCPUs, summing to 96 s.", "BoltzTraP2, band interpolation and Boltzmann transport (18 atoms, 6 bands, 190 irreducible k-points): 6 s on 4 vCPUs (AMD EPYC).", "Together these used 26 vCPU-minutes."]}}